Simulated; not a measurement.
{"formula": "Zr9Mo4O3", "space_group": "P6_3/mmc", "property": "surface energy and work function", "of": {"face": "(1 1 -2 0)", "terminations": ["Zr, with 2 Zr at 0.10 Å beneath it as cut", "Mo, with Zr3Mo2O at 1.40 Å beneath it as cut"]}, "method": {"name": "r²SCAN on a slab", "program": "dft", "known_error": "In our r²SCAN tests, work functions were 0.2 eV too low on average and up to 0.7 (37 faces of 16 crystals), and five elements' mean surface energies within 21% of measurement; compounds' are untested."}, "notes": ["The surface stress is rough: in our test on one face of a metal, it went from 0.8 to 1.9 N/m with the mesh and the thickness.", "The cut breaks 25.1 Zr–Zr (3.13 to 3.33 Å), 18.9 Zr–Mo (2.93 to 3.12 Å) and 6.3 Zr–O (2.33 Å) bonds per nm², for the two new faces together.", "The slab's two sides differ, so its energy and stress are their means, and any pair of numbers is in the order of the terminations.", "The slab is bare and stoichiometric. A learned potential (PET-OMat) chose its cut and starting positions, from which r²SCAN relaxed it, with its middle held. A reconstruction may have been missed, and no other thickness was tried."], "values": {"mean_surface_energy_J_per_m2": 2.01, "work_function_eV": [3.23, 3.46], "mean_tensile_surface_stress_averaged_over_directions_N_per_m": 2.1, "outer_atoms_move_out_from_slab_middle_A": [{"Zr": -0.08}, {"Mo": -0.22}]}, "structure": {"cell": {"a": 8.654, "c": 8.493}, "sites": [["Zr", "6h", 0.4539, 0.9078, 0.25], ["Zr", "12k", 0.2052, 0.4104, 0.562], ["Mo", "2a", 0, 0, 0], ["Mo", "6h", 0.1077, 0.2154, 0.25], ["O", "6g", 0.5, 0, 0]], "relaxed_in": "r²SCAN", "starting_structure": "a calculated one from the Materials Cloud three-dimensional crystals database, as copied in the data set Massive Atomic Diversity", "slab": {"atoms": 96, "thickness_A": 13.0, "surface_cell": {"a": 8.49, "b": 14.99, "gamma": 90.0}}}, "ground_state": {"method": "r²SCAN", "program": "dft", "energy_above_hull_meV_per_atom": 0, "magnetic_order": "none"}, "notes_on_the_results": {"notes": ["Another cut of this face gives 2.08 J/m², as the mean of its two sides."]}, "run_times": {"this_property": ["The learned potential PET-OMat, first guess at the structure, which DFT may not use (32 atoms): 13 s on 4 vCPUs (AMD EPYC).", "The learned potential PET-OMat, screening and relaxations of candidate slabs, 4 runs: from 51 s (at most 112 atoms, 1 face) to 6.2 min (at most 112 atoms, 7 faces) on 16 vCPUs, summing to 14 min.", "r²SCAN relaxation in a fixed cell, 2 runs (64 atoms, 25 k-points, cell with vacuum): 8 s (6 steps) and 8 s (7 steps) on one H100 GPU.", "r²SCAN relaxation in a fixed cell, 4 runs (cell with vacuum): from 88 s (64 atoms, 25 k-points, 7 steps) to 4.5 min (96 atoms, 15 k-points, 6 steps) on 16 vCPUs, summing to 10 min.", "r²SCAN single point, 2 runs: 1.7 min (32 atoms, 392 k-points) and 9.4 min (64 atoms, 49 k-points, cell with vacuum) on 4 vCPUs (Intel Xeon 6975P-C).", "r²SCAN single point, 5 runs: from 49 s (64 atoms, 49 k-points, cell with vacuum) to 3.0 min (96 atoms, 28 k-points, cell with vacuum) on 16 vCPUs, summing to 8.0 min.", "r²SCAN single point, 2 runs: 5 s (32 atoms, 420 k-points) and 6 s (64 atoms, 49 k-points, cell with vacuum) on one H100 GPU.", "Together these used 9.4 vCPU-hours and 26 s of an H100.", "These runs were for 6 cuts of its faces together."]}}